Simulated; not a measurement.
{"formula": "SrNiPdP2", "space_group": "I-4m2", "property": "optical response and colour of a metal", "method": {"name": "r²SCAN", "program": "dft", "known_error": "In our tests on 21 metals, its reflectance near 633 nm missed the measured one by 4 percentage points in the median, but by 19 to 28 in copper, TiN and AuAl₂, and in an earlier test by 38 in VN."}, "notes": ["The spectrum is that of independent particles, without local fields or spin–orbit coupling. The free electrons' damping isn't calculated, but taken as 0.1 eV. The transitions between bands are smeared by 0.1 eV, and their lifetimes, which would smooth peaks and dips, are left out.", "A reflectance is a flat surface's at normal incidence, and the colour is that of its mirror reflection in daylight. They and ε are means over polarisations. The film is free-standing and has that mean ε, and the sunlight is AM1.5G. The sphere is far smaller than the wavelength, and a value for a range is a mean over photon energy. The dip is the lowest clear local minimum from 390 to 750 nm, and its place is only rough.", "The lowest plasmon is taken as the first energy at which ε₁ rises through zero with an ε₂ under 2, or under 5 if that zero is sharp. The strongest peak of energy loss can lie far higher. Over 8 eV ε₁ often grazes zero, so the plasmon can be many eV wide, and another zero could have counted. Its energy hasn't been tested against measurement."], "structure": {"cell": {"a": 4.135, "c": 9.662}, "sites": [["Sr", "2a", 0, 0, 0], ["Ni", "2c", 0, 0.5, 0.25], ["Pd", "2d", 0, 0.5, 0.75], ["P", "4e", 0, 0, 0.3791]], "relaxed_in": "r²SCAN", "starting_structure": "a calculated one from the Open Quantum Materials Database"}, "values": {"unscreened_plasma_energy_of_free_electrons_eV": 4.58, "least_unscreened_plasma_energy_over_polarisations_eV": 4.2, "polarisation_of_plasmon_and_onset": "along c", "lowest_plasmon_eV": 14.73, "interband_onset_eV": null, "reflectance_percent": {"450 nm": 47, "550 nm": 39, "633 nm": 44, "650 nm": 44}, "permittivity_at_633_nm": {"ε1": 0.24, "ε2": 11}, "dip_in_reflectance": {"wavelength_nm": 520, "reflectance_percent": 38}, "interband_ε2": {"0.5 eV": 27, "0.75 eV": 19, "1 eV": 15, "1.25 eV": 12, "1.5 eV": 11, "2 eV": 10, "3 eV": 8.6, "5 eV": 5.6}, "colour_CIELAB": {"L*": 70, "a*": 6, "b*": -6, "C*": 8}, "sunlight_absorbed_by_an_opaque_piece_percent": 51, "daylight_through_a_10_nm_film_percent": 42, "width_of_hyperbolic_range_eV": 0.0, "absorption_of_a_small_sphere_in_water_um2_per_um3": {"400 to 700 nm": 19, "700 to 1350 nm": 9.9}, "mean_interband_ε2_from_800_to_2500_nm": 16}, "ground_state": {"method": "r²SCAN", "program": "dft", "energy_above_hull_meV_per_atom": 81, "magnetic_order": "none"}, "notes_on_the_results": {"notes": ["The free electrons' plasma energy is 4.58 eV (4.2 across c and 5.3 along c). The plasmon is given for light polarised along c, where the crystal conducts best. That polarisation's ε₁ first rises through zero at 2.39 eV, but with an ε₂ of 8.4 that is too damped to count as a plasmon. The lowest zero that is sharp, or has little loss, is the plasmon at 14.73 eV.", "Up to 8 eV, the mean ε₂ of the transitions between bands has local peaks of 14 at 2.6 eV and 7.9 at 4.4 eV. For light polarised along c, the ε₂ of the transitions between bands is already over 1 at 0.3 eV, the lowest energy that is looked at, so no onset is given. A clear window, in which it stays under 1 just above the plasmon, is looked for only where the plasmon lies under 5 eV.", "At 633 nm, by axis, ε is 4.9 + 8.8i across c and −9.1 + 15i along c. Depending on the polarisation, it reflects 34% across c and 64% along c, a contrast of 30 points.", "Between 0.5 and 5 eV, a small sphere of it in water absorbs with its most prominent peak at 3.17 eV, where its cross-section for each volume is 40 μm² per μm³ and ε is −2.2 + 5.2i for the polarisation that absorbs most. By 5 eV that cross-section has risen further, to 49. The sphere's plasmon needs ε₁ near −3.5 and a small ε₂.", "From 1.28 eV to 2.38 eV, ε₁ is negative for one polarisation and positive for another, and that is the widest of several such stretches. But to count as hyperbolic it has to be larger in size than ε₂ in both, and no such range is 0.05 eV wide. Within that stretch it comes nearest at 2.12 eV, where ε is 5.7 + 8.1i across c and −7.1 + 10i along c."]}, "run_times": {"this_property": ["r²SCAN single point with independent-particle optics (5 atoms, 864 k-points, 70 bands, k·p interpolation between the k-points): 63 s on 4 vCPUs (AMD EPYC)."]}}